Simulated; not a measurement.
{"formula": "Y2(CN2)3", "space_group": "R-3c", "property": "point defect", "of": {"defect": "N vacancy"}, "method": {"name": "r²SCAN supercell at one k-point, searched from several starting structures in PBEsol, corrected for its size, and set against HSE06's band edges", "program": "VASP 6.6.1, with our DFT code for the band edges and the permittivity, and pydefect 0.10.1 for the correction", "known_error": "Seven anion vacancies' levels were 0.6 eV from measured ones on average; formation energies were 0.5 eV off for Schottky and Frenkel pairs, nearly all in halides, and a like calculation of neutral oxygen vacancies was 0.8 eV off."}, "notes": ["Charges from +3 to −3 were calculated, in a supercell of 66 atoms whose images lie 10.6 Å apart. There, at one mean-value k-point, away from Γ, VASP relaxed 13 defect structures with PBEsol, and then, with r²SCAN, the best at each charge that the defect held. A relaxation stops, often at its first step in the second functional, once it is predicted to gain under 4 meV more in the first or 8 meV in the second, and that gain is counted. One that runs out of steps may have up to 50 meV left. The size correction (after Kumagai and Oba) uses a static permittivity of 6.0 to 12.7 by axis.", "The remaining notes are on the crystal's structure and ground state.", "The gap in r²SCAN is typically 20 to 30% too narrow, by our tests."], "caution": "Some of these results are doubtful; see the notes after them.", "structure": {"cell": {"a": 6.451, "c": 29.738}, "sites": [["Y", "12c", 0, 0, 0.1635], ["C", "18e", 0.2926, 0, 0.25], ["N", "36f", 0.0065, 0.4143, 0.9553]], "relaxed_in": "r²SCAN", "starting_structure": "a calculated one from the Materials Project"}, "values": {"host_band_gap_eV": 5.22, "stable_charges": [1, 0, -1, -2, -3], "transition_levels": [{"charges": "+1/0", "above_valence_band_eV": 3.79, "below_conduction_band_eV": 1.43}, {"charges": "0/-1", "above_valence_band_eV": 4.26, "below_conduction_band_eV": 0.96}, {"charges": "-1/-2", "above_valence_band_eV": 4.89, "below_conduction_band_eV": 0.33}, {"charges": "-2/-3", "above_valence_band_eV": 5.07, "below_conduction_band_eV": 0.15}], "formation_energy_with_fermi_level_at_valence_band_top_eV": {"+1": -0.81, "0": 2.98, "-1": 7.24, "-2": 12.13, "-3": 17.2}, "formation_energy_with_fermi_level_in_mid_gap_eV": 1.8, "growth_for_these_energies": {"chemical_potentials_from_elements_at_0_K_eV": {"N": -0.59}, "in_equilibrium_with": ["elemental C", "solid YN from the Materials Project"]}, "unpaired_electrons": {"+1": 0, "0": 1, "-1": 2, "-2": 1, "-3": 0}, "capture_of_a_carrier": {"charge_before": 0, "captures": "hole", "zero_phonon_line_eV": 3.79, "relaxation_energy_eV": 1.02, "mean_phonon_energy_meV": 104, "huang_rhys_factor": null, "classical_barrier_to_nonradiative_capture_eV": 1.9, "emission_peak_if_radiative_eV": 2.78, "emission_width_at_300_K_eV": 0.78}}, "ground_state": {"method": "r²SCAN", "program": "our DFT code", "energy_above_hull_meV_per_atom": 7, "magnetic_order": "none"}, "notes_on_the_results": {"notes": ["Aligned by the mean electrostatic potential, HSE06's valence-band top lies 0.50 eV below r²SCAN's, and its conduction-band bottom 0.30 eV above r²SCAN's, whose gap is 4.42 eV with the supercell's settings. Unless it is said below, a deep level stays put while those edges move, so its depth changes by that edge's shift.", "At a charge of +1, its nearest C (at first 1.22 Å away) moves about 0.4 Å inwards. At a charge of 0, with one unpaired electron and 79% of the atoms' spin on two Y, one N and one C, its nearest C (at first 1.22 Å away) moves about 0.2 Å inwards. At a charge of −1, with two unpaired electrons and 76% of the atoms' spin on two Y, one C and one N, its nearest C (at first 1.22 Å away) moves about 0.4 Å inwards. At a charge of −2, with one unpaired electron and 82% of the atoms' spin on three Y, one C and one N, its nearest C (at first 1.22 Å away) moves about 0.25 Å inwards. At a charge of −3, its nearest C (at first 1.22 Å away) moves about 0.15 Å inwards.", "By these energies the crystal can't form from N₂ at 1000 K and 1 bar (−1.03 eV for N), so the growth that needs the least of that gas is taken, whether or not it is the best.", "At a charge of 0 the defect can capture a hole from the valence-band top, which frees 3.79 eV. The atoms then move, by 4.3 amu^½ Å in mass-weighted distance, and give 1.02 eV to phonons, so the emission peaks at 2.78 eV. Of that relaxation, 0.35 eV is the correction for the cell's size, mostly for the ions' polarisation beyond it. The motion and its forces are only those within the cell. By the forces that set off that motion, the phonons' mean energy is 104 meV, and so the Huang–Rhys factor is 9.8. That makes the band 0.76 eV wide at half its height in the cold, and 0.78 eV at 300 K. The two states' parabolas cross 1.9 eV up, which is the classical barrier to capture without light. Any error in HSE06's gap passes into these energies. Stiff modes rule the phonons' mean energy, and far softer ones the atoms' motion, so that Huang–Rhys factor can't be trusted. The hole is taken from its band's edge, though by this method it first traps itself in this crystal, by 0.54 eV, which would lower the zero-phonon line by as much. In our tests in GaN, this method's emission peaks were 0.15 to 0.9 eV too low.", "That near the conduction-band bottom, and at so high a charge, (−2/−3) may not lie in the gap at all, given the error of the correction for the cell's size.", "With the Fermi level less than 0.81 eV above the valence-band top its energy is below zero, so it would form until it had pushed the Fermi level back.", "The size correction reaches 1.9 eV, so the energy at a charge of −3 is less sure. The level (−2/−3) lies inside r²SCAN's own conduction band, and would leave the gap if it moved with that edge to HSE06's. The charge −2 is stable by only 0.09 eV, which is within this method's error, so it may not be stable at all. Each charge's spin was chosen at a k-point that splits degenerate levels, and in PBEsol unless another came close there, so a higher one may be the true one. HSE06 often makes so wide a gap too narrow, by a few tenths of an eV or, in the widest, by over 2 eV, so levels may lie further from one edge or both than is given, and one just inside the true gap may be missed. The edges' error also passes into the formation energies of charged states, and of those with a shallow or localised carrier.", "The remaining notes are on the crystal's structure and ground state.", "The crystal lies 7 meV per atom above another structure of this formula, one built by analogy with a form of Tm₂C₃N₆, in space group C2/m."]}, "run_times": {"this_property": ["Our DFT code, r²SCAN single point (22 atoms, 36 k-points): 7 s on 4 vCPUs (AMD EPYC).", "Our DFT code, HSE06 single point with band energies (22 atoms, 25 k-points, bands at 4 k-points): 77 s on 16 vCPUs (AMD EPYC).", "Our DFT code, r²SCAN single point with band energies (22 atoms, 64 k-points, bands at 4 k-points): 10 s on 4 vCPUs (AMD EPYC).", "Our DFT code, r²SCAN DFPT Γ-point phonons, permittivity and Born charges with their ground state (22 atoms, 36 k-points, further k-points of its own for the field's response): 47 s on 16 vCPUs (Intel Xeon).", "pydefect, finite-size charge corrections, 16 runs: 2 to 3 s each on 4 vCPUs (AMD EPYC), summing to 43 s.", "Its runs, timed or not, include those on the perfect crystal, and any on an element, but not those behind its hull of competing phases."]}}